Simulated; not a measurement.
{"formula": "SrCaMgSbAs", "space_group": "Cmc2_1", "property": "point defect", "of": {"defect": "Al on Mg's site"}, "method": {"name": "DD-RSH-CAM supercell at one k-point, with the atoms held where r²SCAN+rVV10 left them after a search in PBEsol, and corrected for its size", "program": "VASP 6.6.1, with our DFT code for the band gap and the permittivities, and pydefect 0.10.1 for the correction", "known_error": "Seventeen donors' levels were 0.19 eV from measured ones on average, but the six deeper than 0.1 eV were 0.4 off and the worst 1.7."}, "notes": ["Charges from +1 to −1 were calculated, in a supercell of 50 atoms whose images lie 11.7 Å apart. There, at one mean-value k-point, away from Γ, VASP relaxed ten defect structures with PBEsol, and then, with r²SCAN+rVV10, the best at each charge that the defect held. A relaxation stops, often at its first step in the second functional, once it is predicted to gain under 4 meV more in the first or 8 meV in the second, and that gain is counted. One that runs out of steps may have up to 50 meV left. The size correction (after Kumagai and Oba) uses a static permittivity of 13.5 to 15.1 by axis.", "Only the nearest neighbours are listed, so longer bonds may be left out.", "A shallow level's depth isn't the hybrid's own, since the model takes its mass and permittivity from the study in r²SCAN.", "The remaining notes are on the crystal's structure and ground state.", "The gap in r²SCAN+rVV10 is typically 20 to 30% too narrow, by our tests.", "With spin–orbit coupling a gap in r²SCAN+rVV10 is usually too narrow, so it needn't be nearer the real one than the gap without."], "caution": "Some of these results are doubtful; see the notes after them.", "structure": {"cell": {"a": 4.494, "b": 17.094, "c": 7.605}, "sites": [["Sr", "4a", 0, 0.2106, 0], ["Ca", "4a", 0, 0.0344, 0.3557], ["Mg", "4a", 0, 0.4036, 0.1879], ["Sb", "4a", 0, 0.4348, 0.5639], ["As", "4a", 0, 0.1676, 0.5975]], "relaxed_in": "r²SCAN+rVV10", "starting_structure": "a calculated one from the Open Quantum Materials Database"}, "values": {"host_band_gap_eV": 1.7, "stable_charges": [1, 0], "transition_levels": [{"charges": "+1/0", "above_valence_band_eV": 1.68, "below_conduction_band_eV": 0.02, "kind": "shallow donor"}]}, "ground_state": {"method": "r²SCAN+rVV10", "program": "our DFT code", "energy_above_hull_meV_per_atom": 0, "magnetic_order": "none"}, "notes_on_the_results": {"notes": ["VASP then ran DD-RSH-CAM on two of the defect's structures and on the perfect cell, with the atoms held. Those are the states that were stable in r²SCAN or might become so, and the hybrid hasn't tested any other charge. The valence-band top is the perfect cell's highest level, moved by r²SCAN's step from its k-point to the true top, and the gap of 1.7 eV is DD-RSH-CAM's by our DFT code. These values leave out spin–orbit coupling, which narrows the ground state's gap by 0.14 eV. DD-RSH-CAM's share of exact exchange falls from 100% at short range to 12% at long range, which is the inverse of the crystal's electronic permittivity, and is half way between at 0.4 Å.", "As the Fermi level rises through the gap, the defect's charge goes from +1 to 0. (+1/0) is shallow: no deeper state of its electron was found, and a hydrogen-like model with a calculated band mass of 0.33 free-electron masses binds it by roughly 0.022 eV. No negative state was found to be stable in the gap.", "Counting from the valence-band top, the study from r²SCAN+rVV10's energies, in HSE06's gap of 1.6 eV, has (+1/0) shallow, about 0.022 eV from the conduction-band bottom by a hydrogen-like model.", "At a charge of +1, it has 2 As at 2.52 Å and 2 Sb at 2.80 Å, where Mg had 2 As at 2.65 Å and 2 Sb at 2.91 Å.", "At a charge of −1 the extra electrons spread widely from each of the search's usual starting structures that settled in PBEsol, whose conduction band lies too low. So four distorted starting structures were relaxed again at a k-point where that band lies 0.13 eV higher. The lowest structure that kept those electrons localised gave no such state back at the usual k-point, with its atoms held. A DX centre isn't ruled out."]}, "run_times": {"this_property": ["Our DFT code, r²SCAN DFPT permittivity and Born charges with their ground state (10 atoms, 80 k-points, further k-points of its own for the field's response): 65 s on 16 vCPUs (AMD EPYC).", "Our DFT code, RPA@r²SCAN dielectric matrix at one q-point with its ground state (10 atoms, 3 k-points, 1,218 empty bands, 150 eV screening cutoff): 81 s on 16 vCPUs (AMD EPYC).", "Our DFT code, DD-RSH-CAM single point (10 atoms, 48 k-points): 73 s on 16 vCPUs (Intel Xeon).", "Our DFT code, DD-RSH-CAM's screened stand-in single point with band energies (10 atoms, 48 k-points, bands at 1 k-point): 99 s on 16 vCPUs (Intel Xeon).", "Our DFT code, r²SCAN single point, 2 runs (10 atoms): 16 s (45 k-points) and 40 s (160 k-points) on 4 vCPUs (Intel Xeon).", "Our DFT code, r²SCAN single point with band energies, 2 runs (10 atoms, 45 k-points): 20 s (bands at 8 k-points) and 54 s (bands at 62 k-points) on 4 vCPUs (Intel Xeon).", "Our DFT code, HSE06 single point with band energies (10 atoms, 48 k-points, bands at 1 k-point): 2.4 min on 16 vCPUs (Intel Xeon).", "Our DFT code, r²SCAN single point with band energies (10 atoms, 80 k-points, bands at 4 k-points): 21 s on 4 vCPUs (Intel Xeon).", "Our DFT code, r²SCAN DFPT Γ-point phonons, permittivity and Born charges with their ground state (10 atoms, 80 k-points, further k-points of its own for the field's response): 56 s on 16 vCPUs (AMD EPYC).", "pydefect, finite-size charge corrections, 12 runs: 2 to 3 s each on 4 vCPUs, summing to 26 s.", "Its runs, timed or not, include those on the perfect crystal, and the semilocal search for the defect's structures."]}}